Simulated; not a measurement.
{"formula": "Ca2GaSnN", "space_group": "P2_1/m", "property": "optical response and colour of a metal", "method": {"name": "r²SCAN", "program": "dft", "known_error": "In our tests on 21 metals, its reflectance near 633 nm missed the measured one by 4 percentage points in the median, but by 19 to 28 in copper, TiN and AuAl₂, and in an earlier test by 38 in VN."}, "notes": ["The spectrum is that of independent particles, without local fields or spin–orbit coupling. The free electrons' damping isn't calculated, but taken as 0.1 eV. The transitions between bands are smeared by 0.1 eV, and their lifetimes, which would smooth peaks and dips, are left out.", "A reflectance is a flat surface's at normal incidence, and the colour is that of its mirror reflection in daylight. They and ε are means over polarisations. The film is free-standing and has that mean ε, and the sunlight is AM1.5G. The sphere is far smaller than the wavelength, and a value for a range is a mean over photon energy. The dip is the lowest clear local minimum from 390 to 750 nm, and its place is only rough."], "caution": "Some of these results are doubtful; see the notes after them.", "structure": {"cell": {"a": 6.84, "b": 4.087, "c": 8.452, "beta": 108.78}, "sites": [["Ca", "2e", 0.1871, 0.25, 0.4675], ["Ca", "2e", 0.1909, 0.25, 0.8633], ["Ga", "2e", 0.546, 0.25, 0.2643], ["Sn", "2e", 0.6939, 0.25, 0.8037], ["N", "2e", 0.8351, 0.25, 0.3353]], "relaxed_in": "r²SCAN", "starting_structure": "a calculated one, made by putting other elements into a structure from the Materials Project or the Crystallography Open Database and relaxing it with the learned potential PET-OMat"}, "values": {"unscreened_plasma_energy_of_free_electrons_eV": null, "polarisation_of_plasmon_and_onset": "none, as they are those of the mean ε", "lowest_plasmon_eV": null, "interband_onset_eV": 1.09, "reflectance_percent": {"450 nm": 41, "550 nm": 39, "633 nm": 38, "650 nm": 37}, "permittivity_at_633_nm": {"ε1": 9.5, "ε2": 9.8}, "dip_in_reflectance": {"wavelength_nm": 670, "reflectance_percent": 37}, "interband_ε2": {"0.5 eV": 0.02, "0.75 eV": 0.07, "1 eV": 0.22, "1.25 eV": 7.7, "1.5 eV": 16, "2 eV": 9.8, "3 eV": 12, "5 eV": 9.2}, "colour_CIELAB": {"L*": 68, "a*": 0, "b*": -3, "C*": 3}, "sunlight_absorbed_by_an_opaque_piece_percent": 61, "daylight_through_a_10_nm_film_percent": 37, "width_of_hyperbolic_range_eV": 0.04, "absorption_of_a_small_sphere_in_water_um2_per_um3": {"400 to 700 nm": 11, "700 to 1350 nm": 2.7}, "mean_interband_ε2_from_800_to_2500_nm": 4.7}, "ground_state": {"method": "r²SCAN", "program": "dft", "energy_above_hull_meV_per_atom": 33, "magnetic_order": "none"}, "notes_on_the_results": {"notes": ["In this method it is a semimetal, whose few free carriers depend on how the Fermi level is smeared. Their plasma energy comes out about 1.2 eV (1.8 along b, 0.8 at 50° from c and 0.6 at 31° from a), which is too rough to count as a value, and the plasmon gets none either.", "Up to 8 eV, the mean ε₂ of the transitions between bands has local peaks of 17 at 1.5 eV and 13 at 2.6 eV. It first reaches 1 at 1.09 eV.", "At 633 nm, by axis, ε is 5.5 + 15i along b, 9.3 + 5.7i at 17° from c and 14 + 8.4i at 36° from a. Depending on the polarisation, the reflectance runs from 30 to 45%, a contrast of 14 points by the unrounded values.", "The absorption of a small sphere of it in water has no strong, clear peak between 0.5 and 5 eV, but rises to 48 μm² per μm³ by 5 eV. The sphere's plasmon needs ε₁ near −3.5 and a small ε₂.", "From 2.99 eV to 4.63 eV, ε₁ is negative for one polarisation and positive for another, and that is the widest of several such stretches. But to count as hyperbolic it has to be larger in size than ε₂ in both, and no such range is 0.05 eV wide. Within that stretch it comes nearest at 3.44 eV, where ε is −3.0 + 8.8i along b and 7.1 + 14i nearly perpendicular to the bc plane.", "The remaining notes are on the crystal's structure and ground state.", "The ground state's bands, in r²SCAN, touch or overlap only slightly, and that functional can close a real gap."]}, "run_times": {"this_property": ["r²SCAN single point with independent-particle optics (10 atoms, 270 k-points, 138 bands, k·p interpolation between the k-points): 54 s on 16 vCPUs (AMD EPYC)."]}}